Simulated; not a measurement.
{"formula": "LiMg2Tl", "space_group": "Fm-3m", "property": "surface energy and work function", "of": {"face": "(1 1 0)", "termination": "LiMg2Tl, with LiMg2Tl at 2.44 Å beneath it as cut"}, "method": {"name": "r²SCAN on a slab", "program": "dft", "known_error": "In our r²SCAN tests, work functions were 0.2 eV too low on average and up to 0.7 (37 faces of 16 crystals), and five elements' mean surface energies within 21% of measurement; compounds' are untested."}, "notes": ["The surface stress is rough: in our test on one face of a metal, it went from 0.8 to 1.9 N/m with the mesh and the thickness.", "The cut breaks 11.9 Li–Mg (2.99 Å), 11.9 Li–Tl (3.45 Å), 11.9 Mg–Mg (3.45 Å) and 11.9 Mg–Tl (2.99 Å) bonds per nm², for the two new faces together.", "The slab is bare and stoichiometric. A learned potential (PET-OMat) chose its cut and starting positions, from which r²SCAN relaxed it, with its middle held. A reconstruction may have been missed, and no other thickness was tried.", "The values leave out spin–orbit coupling.", "The remaining notes are on the crystal's structure and ground state.", "A real form can lie above another if it is made at high pressure or temperature. DFT can also misrank two forms, as r²SCAN puts rutile above anatase, and hcp Co above bcc."], "values": {"surface_energy_J_per_m2": 0.56, "work_function_eV": 3.79, "tensile_surface_stress_averaged_over_directions_N_per_m": 1.3, "outer_atoms_move_out_from_slab_middle_A": {"Li": 0.43, "Mg": 0.05, "Tl": 0.15}}, "structure": {"cell": {"a": 6.909}, "sites": [["Li", "4a", 0, 0, 0], ["Mg", "8c", 0.25, 0.25, 0.25], ["Tl", "4b", 0.5, 0.5, 0.5]], "relaxed_in": "r²SCAN", "starting_structure": "a measured one from the Crystallography Open Database", "slab": {"atoms": 24, "thickness_A": 14.7, "surface_cell": {"a": 4.89, "b": 6.91, "gamma": 90.0}}}, "ground_state": {"method": "r²SCAN", "program": "dft", "energy_above_hull_meV_per_atom": 13, "magnetic_order": "none"}, "notes_on_the_results": {"notes": ["The remaining notes are on the crystal's structure and ground state.", "Another structure of this formula, one from Alexandria in space group Cmcm, lies 7 meV per atom below the crystal."]}, "run_times": {"this_property": ["The learned potential PET-OMat, first guess at the structure, which DFT may not use (4 atoms): 11 s on 4 vCPUs (Intel Xeon).", "The learned potential PET-OMat, screening and relaxations of candidate slabs, 3 runs (at most 112 atoms): from 44 s (1 face) to 71 s (8 faces) on 16 vCPUs, summing to 2.7 min.", "r²SCAN relaxation in a fixed cell (24 atoms, 48 k-points, cell with vacuum, 5 steps): 4 s on one H100 GPU.", "r²SCAN relaxation in a fixed cell (40 atoms, 32 k-points, cell with vacuum, 5 steps): 36 s on 16 vCPUs (AMD EPYC).", "r²SCAN single point, 4 runs: from 20 s (4 atoms, 2,592 k-points) to 3.5 min (40 atoms, 72 k-points, cell with vacuum) on 4 vCPUs, summing to 5.2 min.", "r²SCAN single point (8 atoms, 1,428 k-points): 17 s on 16 vCPUs (AMD EPYC).", "r²SCAN relaxation in a fixed cell, 3 runs (cell with vacuum, 4 steps): from 11 s (16 atoms, 64 k-points) to 60 s (32 atoms, 40 k-points) on 16 vCPUs (Intel Xeon), summing to 87 s.", "r²SCAN single point, 3 runs (cell with vacuum): from 11 s (16 atoms, 144 k-points) to 51 s (32 atoms, 84 k-points) on 16 vCPUs (Intel Xeon), summing to 81 s.", "r²SCAN single point, 2 runs (4 atoms): 28 s (2,448 k-points) and 30 s (2,736 k-points) on 4 vCPUs (Intel Xeon).", "Together these used 2.1 vCPU-hours and 4 s of an H100.", "These runs were for 5 cuts of its faces together."]}}